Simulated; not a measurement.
{"formula": "Ba5Zn2(BO3)4F2", "space_group": "C2/c", "property": "band gap under pressure", "method": {"name": "r²SCAN, from cells of slightly less and more volume with the shape and atoms relaxed, at 0 K", "program": "dft", "known_error": "In our tests of r²SCAN on nine mostly stiff crystals without moments, the gap's dE/d ln V was on average 1.0 eV from the measured one and its dE/dP 7 meV per GPa, though a soft crystal's error per GPa can be many times that."}, "notes": ["The remaining notes are on the crystal's structure and ground state.", "The gap in r²SCAN is typically 20 to 30% too narrow, by our tests."], "values": {"gap_slope_with_pressure_meV_per_GPa": 83.6, "gap_slope_with_log_volume_eV": -5.66, "least_direct_gap_slope_with_log_volume_eV": -5.74, "hydrostatic_bulk_modulus_GPa": 67.6}, "structure": {"cell": {"a": 25.793, "b": 7.285, "c": 8.008, "beta": 105.55}, "sites": [["Ba", "4e", 0, 0.0692, 0.25], ["Ba", "8f", 0.0747, 0.3893, 0.6651], ["Ba", "8f", 0.1675, 0.0935, 0.4035], ["Zn", "8f", 0.1911, 0.3456, 0.0167], ["B", "8f", 0.0767, 0.1929, 0.03], ["B", "8f", 0.225, 0.3477, 0.7239], ["O", "8f", 0.0244, 0.2525, 0.9605], ["O", "8f", 0.0874, 0.0168, 0.0912], ["O", "8f", 0.1171, 0.3184, 0.0282], ["O", "8f", 0.182, 0.2739, 0.7721], ["O", "8f", 0.2179, 0.4093, 0.556], ["O", "8f", 0.2242, 0.1438, 0.1644], ["F", "8f", 0.0776, 0.3123, 0.3512]], "relaxed_in": "r²SCAN", "starting_structure": "a calculated one from the Materials Project"}, "ground_state": {"method": "r²SCAN", "program": "dft", "energy_above_hull_meV_per_atom": 0, "band_gap_eV": 4.33, "magnetic_order": "none"}, "notes_on_the_results": {"notes": ["With 2% less and more volume (steps of 0.02 in ln V), and the shape and atoms relaxed, the pressure changes by +1.42 and −1.28 GPa, which is a bulk modulus of 67.6 GPa. Each 1% of volume changes a by 0.17%, b by 0.36% and c by 0.48%, and the angles too.", "The r²SCAN gap changes by +114 meV when squeezed and by −112 meV when stretched, so dE/d ln V is −5.66 eV and dE/dP is 83.6 meV per GPa.", "The least direct gap changes by +113 meV when squeezed and by −117 meV when stretched, so its dE/d ln V is −5.74 eV and its dE/dP is 84.8 meV per GPa."]}, "run_times": {"this_property": ["r²SCAN relaxation in a fixed cell, 7 runs (50 atoms, 60 k-points): from 38 s (3 steps) to 83 s (7 steps) on 16 vCPUs (AMD EPYC), summing to 7.0 min.", "r²SCAN single point with band energies, 3 runs (50 atoms, 15 k-points, bands at 23 k-points): 18 s each on 16 vCPUs (AMD EPYC), summing to 54 s.", "Together these used 2.1 vCPU-hours."]}}